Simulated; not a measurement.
{"material": "amorphous SiO₂/largely crystalline HfO₂ with an oxide layer of 50% Lu and 50% V", "family": "dipole layers between amorphous silica and largely crystalline hafnia", "design": {"dopant": "V", "codopant": "Lu", "share": 50}, "added_cations_1e14_per_cm2": {"Lu": 3.63, "V": 3.63}, "method": "Learned potentials made this structure. NEP89 quenched the two films, and PET-MAD relaxed them, and then, with every mass set to 25 u, melted the middle of the stack at 5000 K, held it at 3200 K for 4.5 ps, cooled it to 1400 K in 9 ps and then to 100 K, and relaxed it. r²SCAN at 500 eV (PAW, Γ point, dipole correction) then relaxed it for up to 12 steps, towards 0.12 eV/Å. Atoms tagged 0 stayed where the potentials put them, and those tagged 2 moved as one body. The undoped stacks' and crystalline oxides' values were calculated beforehand in the DFT code, with the same PAW files. A threshold shift is the vacuum step of a blank, which is the same stack with a layer of HfO₂, less this stack's.", "check_against_measurements": "This method missed its check: for six elements, differences between mean shifts were 0.32 V off, where 0.25 was allowed and predicting no change gives 0.44. That supports a large change's direction, and not its size. The other quantities are unchecked. No measured shift was compared for Lu. No measured shift was compared for V.", "limits": "There is no silicon channel, gate metal or fixed charge, and the layer was put at the interface by hand. The potentials have no explicit long-range electrostatics. PET-MAD's energies favour large dipoles more than r²SCAN's do, so it probably exaggerates differences between layers. The slab's free faces can set its gap. The melt's height is fixed by an assumed volume for each oxide, which the added thickness mostly repeats.", "note": "This is one small glass. Its step scatters from glass to glass by 0.6 to 1.2 V, depending on the layer, so only the mean of many is a prediction. A state's shares are as the DFT code divides it among the atoms, and another division would give other shares.", "zero_of_the_shifts": "The blank only adds HfO₂ to HfO₂, which should shift nothing, yet its vacuum step lies 0.26 ± 0.05 V from that of the stack with no layer, for an unknown cause. So the zero of these shifts is unsure by about that much, and those from the blank were mostly more negative than the measured ones. This layer's mean shift is negative from the blank and positive from the stack with no layer, so the calculation doesn't show which way it moves a threshold.", "threshold_shift_of_all_cells_V": {"mean": -0.132, "standard_error": 0.076, "cells": 128, "mean_from_the_stack_with_no_layer": 0.132}, "r2SCAN": {"vacuum_step_hafnia_less_silica_eV": -1.132, "slab_gap_eV": 1.917, "highest_filled_state_shares": {"O": 0.95, "Si": 0.0, "Hf": 0.04, "Lu": 0.0, "V": 0.01}, "lowest_empty_state_shares": {"O": 0.27, "Si": 0.01, "Hf": 0.01, "Lu": 0.01, "V": 0.71}, "threshold_shift_V": -1.253, "largest_force_left_eV_per_angstrom": 0.07, "dopants": {"Lu": {"effective_coordination_number": 5.06, "oxygen_bond_angstrom": 2.22, "share_of_its_oxygens_on_Si": 0.61, "share_of_its_oxygens_on_Hf": 0.33}, "V": {"effective_coordination_number": 3.8, "oxygen_bond_angstrom": 1.702, "share_of_its_oxygens_on_Si": 0.27, "share_of_its_oxygens_on_Hf": 0.4}}, "Si_O_Si_bridges": 40, "oxygens_on_one_Si": 16, "O_O_bonds": 0}, "structure_from_the_learned_potentials": {"cell_angstrom": [10.5, 10.5, 29.0], "elements": "O Si Si Si O O O Si O O O Si Si O Si O Si Si Si O Si O O Si O O O Si Si O O O O O Si O O Si O O Si O O O O Si O O Si O O O O Si O Si O O O Si Si O O Si O O O O O O O O Hf O O Hf O O O O Hf O O Hf Hf O Hf O O O Hf O Hf O O O O O Hf O Hf O O O Hf O O Hf O O Hf Hf O O Hf O O O O Hf Hf O O O O Hf O Hf O O Hf O O O Hf O O O Hf O Hf O O Hf Lu O O O Lu O O O Lu O O O O V O V O O O V O Lu O V", "tags": "111000111110010001101110010110011100010110000011001010110000011100100001212122111212211222111112212121112212111121222211221111222212112222221121111111111111111111111111", "positions_angstrom": [[1.614, 2.184, 10.839], [4.816, 5.353, 10.709], [6.265, 7.377, 9.071], [1.159, 3.825, 5.816], [6.919, 7.622, 5.831], [6.469, 1.469, 6.053], [10.429, 4.067, 9.739], [0.058, 2.655, 10.522], [7.045, 6.028, 13.914], [7.198, 2.437, 13.347], [0.652, 3.956, 16.578], [8.874, 3.632, 6.141], [10.361, 4.846, 8.316], [6.202, 6.129, 10.146], [3.841, 4.795, 5.62], [1.033, 4.197, 7.402], [7.846, 0.888, 6.73], [7.546, 0.368, 9.92], [4.621, 9.925, 9.774], [4.77, 3.497, 5.22], [0.533, 6.159, 13.592], [9.943, 1.413, 9.625], [3.279, 9.076, 15.806], [8.081, 8.376, 6.715], [1.217, 0.791, 8.052], [1.896, 5.823, 12.762], [1.856, 8.238, 7.233], [3.238, 10.37, 16.874], [0.297, 0.086, 9.155], [8.982, 2.022, 6.434], [10.392, 9.069, 8.685], [3.613, 6.5, 10.886], [5.287, 8.444, 9.828], [4.353, 8.738, 20.071], [2.26, 1.358, 6.95], [3.602, 4.779, 7.219], [3.718, 9.927, 8.443], [8.345, 1.927, 12.283], [2.317, 4.683, 5.027], [8.493, 9.759, 10.638], [2.138, 0.696, 11.344], [7.567, 8.204, 8.275], [1.594, 2.268, 5.801], [10.159, 4.002, 5.19], [4.715, 6.122, 5.298], [6.066, 3.047, 6.104], [4.248, 4.187, 9.666], [5.906, 0.336, 9.879], [0.318, 7.854, 7.709], [0.245, 6.421, 8.482], [1.027, 10.195, 10.586], [8.157, 9.908, 6.174], [1.988, 0.536, 12.914], [4.162, 3.597, 8.161], [9.673, 2.804, 11.895], [2.901, 7.013, 12.255], [7.372, 3.883, 5.579], [3.384, 2.216, 7.762], [7.768, 0.681, 8.316], [3.17, 9.232, 7.067], [5.41, 7.195, 6.308], [10.005, 7.122, 12.824], [2.052, 8.4, 12.254], [9.822, 0.487, 14.518], [5.585, 6.609, 7.823], [2.811, 0.039, 6.173], [3.602, 0.043, 10.935], [9.612, 7.793, 6.588], [8.996, 4.578, 7.464], [4.389, 8.449, 6.376], [5.712, 3.369, 7.676], [4.572, 10.217, 17.807], [4.304, 10.459, 23.544], [4.313, 7.252, 17.959], [5.776, 10.46, 22.159], [3.337, 0.135, 19.877], [3.011, 8.716, 23.916], [8.296, 6.958, 21.965], [8.256, 2.07, 17.788], [9.623, 8.727, 20.333], [0.448, 9.171, 18.751], [8.3, 3.459, 21.966], [9.867, 5.984, 19.076], [4.304, 3.459, 23.547], [6.888, 5.212, 22.451], [7.025, 8.818, 20.27], [0.732, 4.633, 18.692], [5.771, 6.96, 22.157], [0.205, 1.709, 23.967], [0.204, 8.71, 23.97], [5.835, 5.49, 18.359], [7.266, 5.31, 20.221], [7.996, 3.403, 19.684], [6.494, 3.704, 18.345], [9.91, 3.36, 19.335], [3.051, 10.46, 21.958], [5.452, 8.708, 23.972], [1.83, 8.608, 20.206], [9.556, 3.459, 23.547], [9.245, 8.332, 17.872], [1.638, 5.214, 22.445], [2.075, 1.729, 20.361], [1.87, 5.132, 20.335], [7.385, 1.632, 20.365], [1.641, 1.711, 22.444], [0.52, 6.963, 22.154], [6.96, 7.135, 18.363], [6.891, 1.709, 22.452], [2.183, 10.378, 18.155], [1.015, 8.501, 16.888], [5.692, 8.737, 18.626], [8.5, 7.142, 19.754], [5.776, 3.46, 22.16], [9.065, 6.132, 15.929], [1.64, 8.712, 22.443], [0.525, 10.461, 22.154], [0.202, 5.211, 23.97], [5.449, 5.211, 23.973], [10.012, 0.367, 18.921], [3.484, 3.271, 19.958], [9.554, 6.96, 23.547], [8.302, 10.453, 21.966], [4.397, 5.234, 19.766], [10.45, 4.662, 13.942], [5.032, 4.733, 12.155], [8.4, 10.398, 19.903], [3.049, 3.462, 21.963], [9.559, 10.457, 23.546], [8.262, 5.212, 23.92], [8.265, 1.712, 23.922], [9.774, 8.06, 15.955], [3.009, 5.216, 23.916], [5.02, 0.597, 13.635], [8.548, 3.472, 15.554], [6.889, 8.71, 22.45], [3.044, 6.969, 21.961], [0.523, 3.462, 22.154], [3.012, 1.713, 23.916], [4.301, 6.962, 23.545], [5.452, 1.709, 23.973], [3.104, 6.918, 19.771], [4.578, 1.658, 19.813], [8.262, 8.709, 23.923], [2.566, 7.121, 16.396], [4.953, 5.408, 14.117], [0.132, 1.875, 14.784], [3.268, 5.384, 15.649], [0.955, 6.895, 15.018], [3.336, 9.597, 13.669], [6.02, 5.742, 16.258], [7.615, 1.687, 10.9], [6.323, 1.387, 15.88], [10.176, 9.056, 12.094], [7.649, 8.17, 15.488], [3.091, 1.19, 15.995], [10.432, 9.5, 14.33], [7.192, 10.218, 18.106], [10.098, 3.552, 15.236], [3.999, 7.346, 13.459], [5.771, 1.918, 14.293], [1.923, 6.414, 18.143], [9.018, 0.613, 13.075], [2.662, 3.552, 18.173], [7.43, 6.481, 15.455], [4.686, 3.181, 14.645], [2.794, 3.296, 16.123], [8.89, 0.217, 15.836], [7.646, 0.886, 16.911]]}, "structure_after_r2SCAN": {"cell_angstrom": [10.5, 10.5, 29.0], "elements": "O Si Si Si O O O Si O O O Si Si O Si O Si Si Si O Si O O Si O O O Si Si O O O O O Si O O Si O O Si O O O O Si O O Si O O O O Si O Si O O O Si Si O O Si O O O O O O O O Hf O O Hf O O O O Hf O O Hf Hf O Hf O O O Hf O Hf O O O O O Hf O Hf O O O Hf O O Hf O O Hf Hf O O Hf O O O O Hf Hf O O O O Hf O Hf O O Hf O O O Hf O O O Hf O Hf O O Hf Lu O O O Lu O O O Lu O O O O V O V O O O V O Lu O V", "tags": "111000111110010001101110010110011100010110000011001010110000011100100001212122111212211222111112212121112212111121222211221111222212112222221121111111111111111111111111", "positions_angstrom": [[1.653, 2.199, 10.788], [4.867, 5.347, 10.654], [6.283, 7.374, 9.059], [1.159, 3.825, 5.816], [6.919, 7.622, 5.831], [6.469, 1.469, 6.053], [10.447, 4.083, 9.736], [0.093, 2.664, 10.493], [7.127, 6.137, 13.69], [7.272, 2.509, 13.289], [0.782, 3.978, 16.42], [8.874, 3.632, 6.141], [10.361, 4.846, 8.316], [6.263, 6.123, 10.121], [3.841, 4.795, 5.62], [1.033, 4.197, 7.402], [7.846, 0.888, 6.73], [7.552, 0.372, 9.909], [4.64, 9.916, 9.759], [4.77, 3.497, 5.22], [0.617, 6.136, 13.475], [9.952, 1.433, 9.608], [3.463, 9.077, 15.642], [8.081, 8.376, 6.715], [1.217, 0.791, 8.052], [1.961, 5.808, 12.616], [1.856, 8.238, 7.233], [3.452, 10.371, 16.698], [0.286, 0.096, 9.144], [8.982, 2.022, 6.434], [10.392, 9.069, 8.685], [3.678, 6.501, 10.78], [5.311, 8.442, 9.813], [4.572, 8.737, 19.888], [2.26, 1.358, 6.95], [3.602, 4.779, 7.219], [3.718, 9.927, 8.443], [8.397, 1.944, 12.237], [2.317, 4.683, 5.027], [8.512, 9.759, 10.593], [2.168, 0.719, 11.303], [7.567, 8.204, 8.275], [1.594, 2.268, 5.801], [10.159, 4.002, 5.19], [4.715, 6.122, 5.298], [6.066, 3.047, 6.104], [4.263, 4.17, 9.658], [5.917, 0.334, 9.877], [0.318, 7.854, 7.709], [0.245, 6.421, 8.482], [1.049, 10.224, 10.56], [8.157, 9.908, 6.174], [2.057, 0.563, 12.873], [4.162, 3.597, 8.161], [9.722, 2.81, 11.866], [2.953, 7.012, 12.137], [7.372, 3.883, 5.579], [3.384, 2.216, 7.762], [7.768, 0.681, 8.316], [3.17, 9.232, 7.067], [5.41, 7.195, 6.308], [10.067, 7.086, 12.72], [2.099, 8.393, 12.121], [9.952, 0.484, 14.39], [5.585, 6.609, 7.823], [2.811, 0.039, 6.173], [3.628, 0.033, 10.924], [9.612, 7.793, 6.588], [8.996, 4.578, 7.464], [4.389, 8.449, 6.376], [5.712, 3.369, 7.676], [4.803, 10.226, 17.603], [4.532, 10.454, 23.348], [4.484, 7.266, 17.77], [6.004, 10.456, 21.964], [3.563, 0.141, 19.696], [3.239, 8.712, 23.721], [8.524, 6.954, 21.769], [8.487, 2.064, 17.613], [9.84, 8.71, 20.147], [0.656, 9.153, 18.575], [8.528, 3.455, 21.77], [10.042, 5.978, 18.84], [4.532, 3.455, 23.351], [7.116, 5.208, 22.255], [7.243, 8.808, 20.07], [0.92, 4.634, 18.511], [5.999, 6.956, 21.961], [0.433, 1.705, 23.772], [0.432, 8.706, 23.774], [6.032, 5.476, 18.164], [7.462, 5.307, 20.026], [8.216, 3.406, 19.493], [6.729, 3.712, 18.121], [10.13, 3.354, 19.176], [3.279, 10.456, 21.763], [5.68, 8.704, 23.776], [2.051, 8.611, 20.025], [9.784, 3.455, 23.352], [9.41, 8.345, 17.708], [1.866, 5.21, 22.249], [2.298, 1.725, 20.157], [2.078, 5.122, 20.139], [7.614, 1.633, 20.165], [1.869, 1.707, 22.248], [0.748, 6.958, 21.958], [7.147, 7.125, 18.16], [7.119, 1.705, 22.256], [2.409, 10.345, 17.98], [1.171, 8.539, 16.678], [5.893, 8.728, 18.436], [8.691, 7.132, 19.558], [6.004, 3.456, 21.964], [9.173, 6.189, 15.699], [1.868, 8.708, 22.247], [0.753, 10.457, 21.958], [0.431, 5.207, 23.774], [5.677, 5.206, 23.777], [10.244, 0.353, 18.75], [3.686, 3.27, 19.763], [9.782, 6.956, 23.351], [8.53, 10.449, 21.771], [4.597, 5.228, 19.561], [10.545, 4.636, 13.804], [5.085, 4.716, 12.089], [8.627, 10.388, 19.719], [3.277, 3.458, 21.767], [9.787, 10.453, 23.35], [8.49, 5.208, 23.725], [8.493, 1.708, 23.726], [9.907, 8.105, 15.791], [3.237, 5.211, 23.72], [5.137, 0.616, 13.503], [8.651, 3.51, 15.449], [7.118, 8.706, 22.254], [3.272, 6.965, 21.765], [0.752, 3.458, 21.959], [3.24, 1.708, 23.72], [4.529, 6.957, 23.349], [5.681, 1.705, 23.777], [3.306, 6.921, 19.578], [4.794, 1.67, 19.606], [8.49, 8.705, 23.727], [2.713, 7.142, 16.227], [5.06, 5.438, 14.022], [0.236, 1.88, 14.656], [3.38, 5.389, 15.501], [1.07, 6.887, 14.873], [3.455, 9.609, 13.508], [6.165, 5.777, 16.057], [7.639, 1.688, 10.876], [6.493, 1.392, 15.741], [10.21, 9.011, 11.984], [7.778, 8.241, 15.297], [3.286, 1.185, 15.817], [10.564, 9.504, 14.146], [7.387, 10.228, 17.946], [10.197, 3.551, 15.112], [4.051, 7.353, 13.337], [5.865, 1.932, 14.197], [2.079, 6.461, 17.975], [9.044, 0.624, 13.02], [2.846, 3.561, 17.98], [7.547, 6.554, 15.234], [4.794, 3.207, 14.539], [2.894, 3.291, 15.934], [9.084, 0.15, 15.738], [7.833, 0.886, 16.761]]}, "run_times": ["melt and quench of 2 cells with the learned potential PET-MAD, 64 runs (168 atoms): 2,407 to 5,410 s each on 4 vCPUs (AMD EPYC, Intel Xeon).", "r²SCAN relaxation, 128 runs (168 atoms): 108 to 1,601 s each on 16 vCPUs (AMD EPYC, Intel Xeon).", "HSE06 single point, 4 runs (168 atoms): 664 to 1,218 s each on 16 vCPUs (AMD EPYC, Intel Xeon)."]}